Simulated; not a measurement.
{"material": "amorphous Si₀.₇Ga₀.₃O₁.₈₅ on SiGe", "family": "amorphous insulators on silicon, germanium and other cubic channels", "design": {"channel": "SiGe", "host": "Si", "guest": "Ga", "share": 0.3, "nitrogen": 0}, "what": "one periodic stack of amorphous Si₀.₇Ga₀.₃O₁.₈₅ and SiGe(001), with two interfaces", "formula": "Ga14Ge44O103Si77", "method": "A stack is periodic, with two abrupt interfaces on SiGe(001), and has no native oxide, interlayer, hydrogen or fixed charge. The insulator has just enough extra anions to take the electrons of the faces' cut bonds. The channel is an unstrained, ordered cell of eight atoms, and not a random alloy. The insulator was melted and quenched between the faces by the learned potential PET-MAD, with every mass set to 25 u, under restraints that keep the channel whole, its back bonds free of anions, the anions apart and the film unpolarised. Then r²SCAN relaxed it for up to about eight steps at one k-point, with the channel's inner planes held, and lined up the two sides by the potentials at their atoms. The insulator's edges are medians over 6 cells of the glass alone, which PET-MAD quenched and r²SCAN relaxed. They are from PBE0 with 1/ε∞ of exact exchange, in one snapshot of PET-MAD's zero-point and 300 K vibrations. The channel's edges are HSE06's at r²SCAN's lattice, with the valence edge raised as spin–orbit coupling raises r²SCAN's. The code is our DFT code, but for the channel's lattice and spin–orbit shift and the glass's ε∞, which are VASP's.", "check_against_measurements": {"summary": "This method failed its check, against internal photoemission from one group on 12 channels and photoemission from seven groups on silicon. Between channels, a change in the insulator's conduction edge over the channel's valence edge was 0.68 eV off (root mean square), where 0.5 was allowed and predicting no change gives 0.70. A change of insulator was 0.69 eV off for electrons, against 0.64, and 0.87 for holes, against 0.92. Without silica, both were about twice as far off as predicting no change. Against internal photoemission, the conduction edges of insulators other than silica lay 0.5 eV too low on silicon, on average, and 0.5 eV too high on germanium. Barriers for holes were 0.7 eV too high on average, and Al₂O₃'s and HfO₂'s on silicon 0.9 to 2.3 eV too high. Nine of the alloy channels weren't compared, SiGe among them. The channel's gap, which the barrier for electrons subtracts, is unchecked, as are the density, the permittivity and the bonds.", "properties": {}}, "caveats": ["The potential feels no long-range field, and it sets where the ions near the interface end up, and so the interface's dipole. Melting eight pairs again in r²SCAN moved their mean barriers by up to 0.7 eV, and the standard errors leave that out.", "A stack has a gap if r²SCAN gives it over 0.3 eV at its one k-point. The others are averaged in, and the mean is unsound if they are the majority.", "By our own rule, a cell is partly crystallised if its cations' strongest Bragg peak is over half a perfect crystal's. Glassy ones have 0.15 to 0.4 of it, and some lie between.", "The hybrid's gaps of these glasses can miss those of real films by about 2 eV either way. Silica's is 9.9 eV against a measured 8.9 (Afanas'ev and Stesmans, 2000)."], "this_stack": {"electron_barrier_ev": 1.884, "hole_barrier_ev": 5.288, "r2scan_gap_at_one_k_point_ev": 0.775}, "mean_of_all_stacks": {"electron_barrier_ev": 2.395, "hole_barrier_ev": 4.782, "percent_with_a_gap": 70.0}, "partly_crystallised": false, "strongest_bragg_peak_of_the_cations": 0.176, "mean_atom_of_the_channel_faces": {"bonds_to_insulator_anions": 2.062, "bonds_to_insulator_cations": 0.0, "bonds_along_the_face": 0.0, "share_with_under_four_bonds": 0.062}, "largest_force_left_ev_angstrom": 0.089, "quench_ps": 13.8, "structure_from_learned_potential": {"lattice_angstrom": [[11.106, 0.0, 0.0], [0.0, 11.106, 0.0], [0.0, 0.0, 32.548]], "sites_fractional": [["Si", 0.9611, 0.9524, 0.4271], ["Ge", 0.233, 0.2586, 0.4322], ["Si", 0.0167, 0.5361, 0.4459], ["Ge", 0.2475, 0.7126, 0.4261], ["Si", 0.5015, 0.0522, 0.449], ["Ge", 0.7312, 0.2141, 0.4163], ["Si", 0.5532, 0.5492, 0.4336], ["Ge", 0.7518, 0.7576, 0.4103], ["Si", 0.1087, 0.385, 0.387], ["Ge", 0.3721, 0.1154, 0.3907], ["Si", 0.1186, 0.8596, 0.3872], ["Ge", 0.3965, 0.6148, 0.3839], ["Si", 0.6162, 0.3786, 0.3863], ["Ge", 0.8858, 0.1061, 0.3806], ["Si", 0.6055, 0.8881, 0.381], ["Ge", 0.8923, 0.6068, 0.3832], ["Si", 0.0054, 0.2494, 0.3424], ["Ge", 0.2434, 0.9943, 0.3449], ["Si", 0.0036, 0.7436, 0.341], ["Ge", 0.2479, 0.4957, 0.3433], ["Si", 0.4946, 0.2484, 0.3443], ["Ge", 0.7433, 0.9961, 0.339], ["Si", 0.503, 0.7503, 0.3399], ["Ge", 0.7465, 0.495, 0.3419], ["Si", 0.1223, 0.125, 0.2986], ["Ge", 0.3778, 0.375, 0.2986], ["Si", 0.1223, 0.625, 0.2986], ["Ge", 0.3778, 0.875, 0.2986], ["Si", 0.6223, 0.125, 0.2986], ["Ge", 0.8778, 0.375, 0.2986], ["Si", 0.6223, 0.625, 0.2986], ["Ge", 0.8778, 0.875, 0.2986], ["Si", 0.0027, 0.0, 0.2559], ["Ge", 0.2472, 0.25, 0.2559], ["Si", 0.0027, 0.5, 0.2559], ["Ge", 0.2472, 0.75, 0.2559], ["Si", 0.5027, 0.0, 0.2559], ["Ge", 0.7472, 0.25, 0.2559], ["Si", 0.5027, 0.5, 0.2559], ["Ge", 0.7472, 0.75, 0.2559], ["Si", 0.1223, 0.375, 0.2133], ["Ge", 0.3778, 0.125, 0.2133], ["Si", 0.1223, 0.875, 0.2133], ["Ge", 0.3778, 0.625, 0.2133], ["Si", 0.6223, 0.375, 0.2133], ["Ge", 0.8778, 0.125, 0.2133], ["Si", 0.6223, 0.875, 0.2133], ["Ge", 0.8778, 0.625, 0.2133], ["Si", 0.0027, 0.25, 0.1706], ["Ge", 0.2472, 0.0, 0.1706], ["Si", 0.0027, 0.75, 0.1706], ["Ge", 0.2472, 0.5, 0.1706], ["Si", 0.5027, 0.25, 0.1706], ["Ge", 0.7472, 0.0, 0.1706], ["Si", 0.5027, 0.75, 0.1706], ["Ge", 0.7472, 0.5, 0.1706], ["Si", 0.1223, 0.125, 0.128], ["Ge", 0.3778, 0.375, 0.128], ["Si", 0.1223, 0.625, 0.128], ["Ge", 0.3778, 0.875, 0.128], ["Si", 0.6223, 0.125, 0.128], ["Ge", 0.8778, 0.375, 0.128], ["Si", 0.6223, 0.625, 0.128], ["Ge", 0.8778, 0.875, 0.128], ["Si", 0.0079, 0.9992, 0.0867], ["Ge", 0.2433, 0.2554, 0.0842], ["Si", 0.999, 0.5036, 0.0867], ["Ge", 0.2518, 0.7499, 0.0854], ["Si", 0.5009, 0.0121, 0.0851], ["Ge", 0.7486, 0.2432, 0.0838], ["Si", 0.5039, 0.4986, 0.0845], ["Ge", 0.7395, 0.7516, 0.0836], ["Si", 0.1151, 0.3843, 0.0428], ["Ge", 0.3672, 0.1288, 0.0406], ["Si", 0.1343, 0.8844, 0.0442], ["Ge", 0.3773, 0.6223, 0.0421], ["Si", 0.6194, 0.3695, 0.042], ["Ge", 0.8908, 0.1194, 0.0426], ["Si", 0.6282, 0.8984, 0.0409], ["Ge", 0.8771, 0.626, 0.0439], ["Si", 0.9908, 0.2647, 0.0016], ["Ge", 0.2494, 0.0003, 0.9923], ["Si", 0.0071, 0.7562, 0.0068], ["Ge", 0.2099, 0.5418, 0.0011], ["Si", 0.4964, 0.2488, 0.998], ["Ge", 0.8009, 0.9664, 0.9972], ["Si", 0.4787, 0.7324, 0.99], ["Ge", 0.779, 0.4657, 0.0031], ["O", 0.3583, 0.4227, 0.8843], ["O", 0.6962, 0.8593, 0.7533], ["Ga", 0.6262, 0.4702, 0.7303], ["Si", 0.8726, 0.7572, 0.5934], ["Si", 0.2413, 0.4489, 0.6431], ["O", 0.5952, 0.2971, 0.4748], ["O", 0.215, 0.305, 0.641], ["Ga", 0.4372, 0.4441, 0.7877], ["O", 0.411, 0.2299, 0.7134], ["Ga", 0.2741, 0.705, 0.7894], ["Si", 0.3387, 0.7733, 0.9085], ["O", 0.5551, 0.3729, 0.8167], ["O", 0.0682, 0.807, 0.5048], ["O", 0.6585, 0.6497, 0.4383], ["Si", 0.7892, 0.7854, 0.7827], ["O", 0.1275, 0.2855, 0.8889], ["O", 0.972, 0.4195, 0.6862], ["O", 0.9625, 0.0966, 0.8109], ["O", 0.1106, 0.0256, 0.6264], ["Si", 0.0472, 0.1853, 0.913], ["O", 0.2238, 0.5073, 0.6885], ["Ga", 0.8659, 0.4173, 0.7358], ["Si", 0.0755, 0.3232, 0.5076], ["O", 0.1495, 0.4884, 0.8506], ["O", 0.9106, 0.2, 0.8992], ["O", 0.5104, 0.5277, 0.9304], ["Ga", 0.879, 0.5307, 0.6594], ["O", 0.739, 0.4976, 0.9513], ["Si", 0.3663, 0.8649, 0.4944], ["O", 0.2513, 0.9555, 0.4886], ["O", 0.7612, 0.5045, 0.698], ["O", 0.7647, 0.0315, 0.9495], ["O", 0.1784, 0.2772, 0.7257], ["O", 0.937, 0.604, 0.8301], ["O", 0.1071, 0.0562, 0.9041], ["O", 0.0232, 0.0085, 0.4684], ["O", 0.5477, 0.5526, 0.575], ["O", 0.4171, 0.7138, 0.611], ["O", 0.2922, 0.6495, 0.8878], ["O", 0.3044, 0.0169, 0.8544], ["O", 0.4019, 0.8491, 0.5426], ["Ga", 0.4965, 0.9741, 0.8696], ["O", 0.4544, 0.8239, 0.8854], ["Ga", 0.1138, 0.4339, 0.7189], ["O", 0.7563, 0.1856, 0.528], ["O", 0.6261, 0.306, 0.7293], ["O", 0.9156, 0.0836, 0.5823], ["Si", 0.3963, 0.4376, 0.9328], ["O", 0.0939, 0.9166, 0.8386], ["O", 0.3256, 0.3258, 0.7841], ["Si", 0.6915, 0.9631, 0.7189], ["O", 0.7887, 0.2695, 0.6012], ["O", 0.0634, 0.2017, 0.9638], ["Si", 0.3055, 0.231, 0.7481], ["O", 0.6995, 0.661, 0.8967], ["O", 0.4893, 0.5367, 0.7455], ["O", 0.5621, 0.0646, 0.9075], ["O", 0.9894, 0.3305, 0.8234], ["Si", 0.553, 0.206, 0.7044], ["O", 0.3116, 0.5728, 0.5567], ["O", 0.3774, 0.4799, 0.6273], ["O", 0.9802, 0.8556, 0.5988], ["O", 0.8731, 0.7201, 0.5455], ["O", 0.2765, 0.4918, 0.9549], ["Si", 0.8907, 0.151, 0.71], ["O", 0.5065, 0.5237, 0.4791], ["O", 0.8525, 0.8607, 0.4392], ["O", 0.1499, 0.2263, 0.4798], ["Ga", 0.3652, 0.996, 0.8008], ["O", 0.1201, 0.6816, 0.7809], ["O", 0.8871, 0.6975, 0.7575], ["Ga", 0.2026, 0.941, 0.7322], ["O", 0.3449, 0.5722, 0.8159], ["O", 0.6087, 0.688, 0.9727], ["Si", 0.219, 0.9519, 0.6505], ["Si", 0.9878, 0.6235, 0.7847], ["O", 0.1513, 0.5923, 0.4424], ["Si", 0.1804, 0.9653, 0.8751], ["Ga", 0.5701, 0.4745, 0.5279], ["Si", 0.7277, 0.2995, 0.4973], ["O", 0.221, 0.8588, 0.9062], ["O", 0.1032, 0.0032, 0.5468], ["O", 0.8958, 0.6412, 0.6227], ["Ga", 0.1578, 0.1895, 0.6739], ["O", 0.8142, 0.2826, 0.4578], ["O", 0.8777, 0.8795, 0.8067], ["Si", 0.9076, 0.226, 0.8038], ["O", 0.0068, 0.4916, 0.759], ["Ga", 0.82, 0.3437, 0.9053], ["Si", 0.6673, 0.92, 0.6278], ["Si", 0.4172, 0.8478, 0.5921], ["Si", 1.0, 0.9568, 0.8024], ["O", 0.0747, 0.6028, 0.5414], ["Si", 0.8609, 0.2047, 0.5621], ["O", 0.6899, 0.2617, 0.9232], ["O", 0.5116, 0.8595, 0.0121], ["O", 0.9032, 0.2497, 0.7508], ["O", 0.3237, 0.7406, 0.4736], ["O", 0.7671, 0.2431, 0.8158], ["Si", 0.0246, 0.9905, 0.588], ["O", 0.746, 0.4404, 0.8578], ["O", 0.7204, 0.0549, 0.6245], ["O", 0.4807, 0.9189, 0.4687], ["O", 0.5866, 0.2236, 0.6549], ["O", 0.4521, 0.3361, 0.5337], ["O", 0.9716, 0.2733, 0.5392], ["O", 0.7255, 0.4221, 0.5234], ["O", 0.5894, 0.0695, 0.7198], ["Si", 0.2836, 0.5287, 0.8614], ["O", 0.0616, 0.9475, 0.7584], ["O", 0.3099, 0.8547, 0.772], ["Ga", 0.3645, 0.225, 0.5746], ["O", 0.3596, 0.3381, 0.4548], ["O", 0.884, 0.3528, 0.9848], ["Si", 0.1115, 0.9451, 0.5018], ["O", 0.0172, 0.4197, 0.4763], ["O", 0.6702, 0.8893, 0.6764], ["O", 0.9384, 0.6308, 0.4743], ["O", 0.4334, 0.3183, 0.9591], ["O", 0.5885, 0.1449, 0.9826], ["O", 0.4408, 0.1348, 0.4862], ["O", 0.8061, 0.2225, 0.6781], ["O", 0.2604, 0.0601, 0.6823], ["O", 0.5369, 0.9184, 0.6065], ["Si", 0.4542, 0.281, 0.4871], ["O", 0.1482, 0.508, 0.6097], ["Si", 0.416, 0.579, 0.5922], ["Si", 0.0497, 0.3904, 0.8655], ["O", 0.1018, 0.6588, 0.9851], ["Si", 0.6568, 0.1273, 0.9374], ["O", 0.1724, 0.3883, 0.5383], ["O", 0.7473, 0.8212, 0.6044], ["O", 0.3721, 0.7543, 0.9571], ["O", 0.9112, 0.8484, 0.9838], ["O", 0.2829, 0.0904, 0.7633], ["Si", 0.6403, 0.5951, 0.9345], ["Ga", 0.7824, 0.6088, 0.8516], ["O", 0.7475, 0.4521, 0.7758], ["O", 0.3064, 0.9175, 0.6133], ["O", 0.1923, 0.8498, 0.6845], ["O", 0.9514, 0.4429, 0.8971], ["Si", 0.1765, 0.5194, 0.5606], ["O", 0.0175, 0.1272, 0.6909], ["O", 0.6391, 0.0903, 0.4383], ["Si", 0.987, 0.691, 0.516], ["Si", 0.6973, 0.3731, 0.8164], ["Si", 0.723, 0.1943, 0.6381], ["O", 0.5182, 0.9966, 0.8157], ["O", 0.7106, 0.7043, 0.813], ["O", 0.8219, 0.0305, 0.7237]]}, "structure_after_r2scan": {"lattice_angstrom": [[11.106, 0.0, 0.0], [0.0, 11.106, 0.0], [0.0, 0.0, 32.548]], "sites_fractional": [["Si", 0.9561, 0.9597, 0.4252], ["Ge", 0.2189, 0.2708, 0.4333], ["Si", 0.998, 0.5582, 0.447], ["Ge", 0.2373, 0.7229, 0.4264], ["Si", 0.4889, 0.0632, 0.4491], ["Ge", 0.7241, 0.2193, 0.4174], ["Si", 0.5472, 0.5533, 0.4323], ["Ge", 0.7494, 0.7593, 0.4107], ["Si", 0.107, 0.3871, 0.383], ["Ge", 0.3658, 0.1234, 0.3899], ["Si", 0.1144, 0.8658, 0.3873], ["Ge", 0.3895, 0.6236, 0.3858], ["Si", 0.6129, 0.382, 0.3873], ["Ge", 0.8779, 0.1128, 0.3812], ["Si", 0.6058, 0.8866, 0.38], ["Ge", 0.8913, 0.6055, 0.3829], ["Si", 0.0015, 0.2482, 0.3415], ["Ge", 0.2422, 0.9955, 0.3445], ["Si", 0.0039, 0.7441, 0.3413], ["Ge", 0.2502, 0.4995, 0.3429], ["Si", 0.494, 0.2515, 0.3444], ["Ge", 0.7426, 0.9964, 0.3388], ["Si", 0.5004, 0.7498, 0.3398], ["Ge", 0.7444, 0.4929, 0.342], ["Si", 0.1223, 0.125, 0.2986], ["Ge", 0.3778, 0.375, 0.2986], ["Si", 0.1223, 0.625, 0.2986], ["Ge", 0.3778, 0.875, 0.2986], ["Si", 0.6223, 0.125, 0.2986], ["Ge", 0.8778, 0.375, 0.2986], ["Si", 0.6223, 0.625, 0.2986], ["Ge", 0.8778, 0.875, 0.2986], ["Si", 0.0027, 0.0, 0.2559], ["Ge", 0.2472, 0.25, 0.2559], ["Si", 0.0027, 0.5, 0.2559], ["Ge", 0.2472, 0.75, 0.2559], ["Si", 0.5027, 0.0, 0.2559], ["Ge", 0.7472, 0.25, 0.2559], ["Si", 0.5027, 0.5, 0.2559], ["Ge", 0.7472, 0.75, 0.2559], ["Si", 0.1223, 0.375, 0.2133], ["Ge", 0.3778, 0.125, 0.2133], ["Si", 0.1223, 0.875, 0.2133], ["Ge", 0.3778, 0.625, 0.2133], ["Si", 0.6223, 0.375, 0.2133], ["Ge", 0.8778, 0.125, 0.2133], ["Si", 0.6223, 0.875, 0.2133], ["Ge", 0.8778, 0.625, 0.2133], ["Si", 0.0027, 0.25, 0.1706], ["Ge", 0.2472, 0.0, 0.1706], ["Si", 0.0027, 0.75, 0.1706], ["Ge", 0.2472, 0.5, 0.1706], ["Si", 0.5027, 0.25, 0.1706], ["Ge", 0.7472, 0.0, 0.1706], ["Si", 0.5027, 0.75, 0.1706], ["Ge", 0.7472, 0.5, 0.1706], ["Si", 0.1223, 0.125, 0.128], ["Ge", 0.3778, 0.375, 0.128], ["Si", 0.1223, 0.625, 0.128], ["Ge", 0.3778, 0.875, 0.128], ["Si", 0.6223, 0.125, 0.128], ["Ge", 0.8778, 0.375, 0.128], ["Si", 0.6223, 0.625, 0.128], ["Ge", 0.8778, 0.875, 0.128], ["Si", 0.0068, 0.0006, 0.0874], ["Ge", 0.2426, 0.2567, 0.0846], ["Si", 0.9969, 0.5053, 0.0869], ["Ge", 0.2502, 0.7517, 0.086], ["Si", 0.5004, 0.0124, 0.085], ["Ge", 0.7462, 0.2446, 0.0839], ["Si", 0.5013, 0.4992, 0.0835], ["Ge", 0.737, 0.7527, 0.0835], ["Si", 0.115, 0.3883, 0.043], ["Ge", 0.3647, 0.1282, 0.0408], ["Si", 0.1323, 0.8857, 0.0451], ["Ge", 0.3749, 0.6275, 0.0413], ["Si", 0.6146, 0.3663, 0.0403], ["Ge", 0.8897, 0.1218, 0.0434], ["Si", 0.6277, 0.8997, 0.0402], ["Ge", 0.8759, 0.6286, 0.0434], ["Si", 0.9866, 0.2707, 0.0033], ["Ge", 0.2475, 0.9999, 0.993], ["Si", 0.0072, 0.7593, 0.0069], ["Ge", 0.2072, 0.5463, 0.0014], ["Si", 0.491, 0.2446, 0.9958], ["Ge", 0.8028, 0.9677, 0.9987], ["Si", 0.4754, 0.7387, 0.9892], ["Ge", 0.7745, 0.4679, 0.0043], ["O", 0.3484, 0.4299, 0.8841], ["O", 0.6826, 0.8688, 0.7534], ["Ga", 0.6151, 0.4815, 0.7351], ["Si", 0.8543, 0.7768, 0.5955], ["Si", 0.2186, 0.4757, 0.6421], ["O", 0.5808, 0.3088, 0.4745], ["O", 0.1803, 0.3359, 0.6395], ["Ga", 0.422, 0.4461, 0.7909], ["O", 0.408, 0.247, 0.7169], ["Ga", 0.2618, 0.7137, 0.7936], ["Si", 0.3329, 0.7855, 0.9057], ["O", 0.5443, 0.3784, 0.8184], ["O", 0.0448, 0.8284, 0.5058], ["O", 0.6561, 0.6508, 0.4379], ["Si", 0.7729, 0.796, 0.7842], ["O", 0.1174, 0.2955, 0.8905], ["O", 0.9555, 0.4369, 0.6876], ["O", 0.9501, 0.1071, 0.8133], ["O", 0.0927, 0.0482, 0.6266], ["Si", 0.0381, 0.1955, 0.9154], ["O", 0.2011, 0.5348, 0.6874], ["Ga", 0.8522, 0.4272, 0.7382], ["Si", 0.0564, 0.3416, 0.5068], ["O", 0.1362, 0.4981, 0.8523], ["O", 0.9019, 0.2157, 0.902], ["O", 0.5085, 0.5249, 0.9286], ["Ga", 0.862, 0.5528, 0.6636], ["O", 0.7368, 0.4975, 0.9507], ["Si", 0.3509, 0.8777, 0.4948], ["O", 0.2362, 0.9689, 0.4901], ["O", 0.747, 0.5216, 0.702], ["O", 0.7718, 0.0409, 0.9516], ["O", 0.1748, 0.2997, 0.7244], ["O", 0.925, 0.6191, 0.8316], ["O", 0.0907, 0.0644, 0.9056], ["O", 0.0129, 0.0241, 0.4663], ["O", 0.5323, 0.5637, 0.5745], ["O", 0.4029, 0.7275, 0.6102], ["O", 0.2796, 0.6614, 0.887], ["O", 0.2702, 0.0388, 0.8505], ["O", 0.392, 0.8649, 0.5426], ["Ga", 0.5162, 0.9701, 0.8646], ["O", 0.4385, 0.8325, 0.8761], ["Ga", 0.1, 0.4526, 0.7191], ["O", 0.7349, 0.2009, 0.5303], ["O", 0.6275, 0.3175, 0.7312], ["O", 0.8991, 0.1047, 0.5833], ["Si", 0.391, 0.4395, 0.9326], ["O", 0.067, 0.9174, 0.8431], ["O", 0.3133, 0.3247, 0.7874], ["Si", 0.6825, 0.9754, 0.72], ["O", 0.7745, 0.2896, 0.6025], ["O", 0.0604, 0.2105, 0.9653], ["Si", 0.2941, 0.2419, 0.748], ["O", 0.6917, 0.6705, 0.8986], ["O", 0.4719, 0.5376, 0.7479], ["O", 0.5898, 0.0538, 0.9015], ["O", 0.9785, 0.3416, 0.8249], ["Si", 0.5484, 0.2207, 0.7069], ["O", 0.2996, 0.5865, 0.5548], ["O", 0.3574, 0.4964, 0.6264], ["O", 0.9603, 0.877, 0.5997], ["O", 0.8578, 0.7318, 0.5484], ["O", 0.2747, 0.4998, 0.9543], ["Si", 0.8864, 0.1597, 0.7122], ["O", 0.494, 0.5352, 0.4778], ["O", 0.8484, 0.867, 0.4379], ["O", 0.1317, 0.243, 0.4801], ["Ga", 0.3467, 0.0108, 0.8025], ["O", 0.1098, 0.6893, 0.7814], ["O", 0.8758, 0.7131, 0.7595], ["Ga", 0.1816, 0.949, 0.7387], ["O", 0.3299, 0.5763, 0.8169], ["O", 0.6035, 0.6816, 0.9744], ["Si", 0.2126, 0.9873, 0.649], ["Si", 0.9755, 0.6359, 0.7863], ["O", 0.1346, 0.607, 0.4422], ["Si", 0.1619, 0.976, 0.8756], ["Ga", 0.5565, 0.4896, 0.5268], ["Si", 0.712, 0.3114, 0.4976], ["O", 0.2174, 0.8728, 0.9052], ["O", 0.083, 0.0235, 0.5466], ["O", 0.8749, 0.6663, 0.6276], ["Ga", 0.1459, 0.2121, 0.6723], ["O", 0.8024, 0.2882, 0.4598], ["O", 0.8513, 0.8944, 0.8099], ["Si", 0.896, 0.2367, 0.8062], ["O", 0.9927, 0.5046, 0.7603], ["Ga", 0.8118, 0.3583, 0.9126], ["Si", 0.6488, 0.9381, 0.6283], ["Si", 0.3994, 0.8626, 0.5923], ["Si", 0.9781, 0.9643, 0.8069], ["O", 0.0648, 0.6239, 0.5387], ["Si", 0.8432, 0.2244, 0.5628], ["O", 0.6818, 0.2655, 0.925], ["O", 0.5137, 0.8667, 0.0092], ["O", 0.8917, 0.26, 0.7528], ["O", 0.3068, 0.7526, 0.4751], ["O", 0.7558, 0.2531, 0.818], ["Si", 0.0076, 0.0108, 0.5885], ["O", 0.7333, 0.4522, 0.8606], ["O", 0.7007, 0.073, 0.6233], ["O", 0.4636, 0.9295, 0.4678], ["O", 0.5811, 0.243, 0.6576], ["O", 0.4413, 0.3481, 0.5342], ["O", 0.9505, 0.2926, 0.5379], ["O", 0.7113, 0.4364, 0.5225], ["O", 0.5825, 0.0833, 0.7211], ["Si", 0.2704, 0.5362, 0.8632], ["O", 0.0393, 0.9479, 0.7629], ["O", 0.2929, 0.8639, 0.7758], ["Ga", 0.3784, 0.2504, 0.5822], ["O", 0.3448, 0.3484, 0.4561], ["O", 0.8783, 0.3548, 0.9843], ["Si", 0.0952, 0.9634, 0.5019], ["O", 0.9996, 0.4359, 0.4741], ["O", 0.6605, 0.9062, 0.6766], ["O", 0.9187, 0.6496, 0.4758], ["O", 0.4248, 0.3182, 0.958], ["O", 0.5711, 0.1349, 0.9775], ["O", 0.4291, 0.1457, 0.4865], ["O", 0.8072, 0.2269, 0.6775], ["O", 0.2714, 0.107, 0.6685], ["O", 0.5146, 0.9357, 0.6097], ["Si", 0.441, 0.2915, 0.4878], ["O", 0.132, 0.5403, 0.6081], ["Si", 0.4008, 0.5933, 0.5912], ["Si", 0.0373, 0.3995, 0.8678], ["O", 0.1019, 0.6635, 0.9841], ["Si", 0.6602, 0.1266, 0.9366], ["O", 0.1516, 0.4074, 0.5379], ["O", 0.7265, 0.8404, 0.6033], ["O", 0.3807, 0.7655, 0.9524], ["O", 0.9112, 0.8506, 0.9832], ["O", 0.2676, 0.097, 0.7595], ["Si", 0.6353, 0.5949, 0.9352], ["Ga", 0.7707, 0.6187, 0.853], ["O", 0.7369, 0.4635, 0.7794], ["O", 0.2813, 0.9254, 0.6112], ["O", 0.1869, 0.8962, 0.6868], ["O", 0.9407, 0.4564, 0.8987], ["Si", 0.1621, 0.5391, 0.5591], ["O", 0.0196, 0.1378, 0.6974], ["O", 0.628, 0.0987, 0.4393], ["Si", 0.9688, 0.7104, 0.5172], ["Si", 0.6865, 0.3828, 0.8199], ["Si", 0.7145, 0.2095, 0.6393], ["O", 0.5036, 0.0135, 0.8124], ["O", 0.6948, 0.7119, 0.8137], ["O", 0.8144, 0.04, 0.725]]}, "definitions": "The barrier for holes is the channel's valence edge less the insulator's, and that for electrons is the insulator's conduction edge less the channel's. By our own rule, the glass's valence edge passes over one filled level for every 20 anions, which in oxides usually puts it 0.2 to 0.7 eV under the highest, and with nitrogen can put it further. Its conduction edge passes over up to as many empty levels that are spread over fewer than ten atoms.", "run_times": ["r²SCAN and HSE06 on the channel's crystal in our DFT code (8 atoms): 40 s on 16 vCPUs (AMD EPYC).", "melt, quench and vibrations of the glass with PET-MAD, 6 runs (114 atoms): 1,283 to 2,801 s each on 4 vCPUs (AMD EPYC, Intel Xeon).", "r²SCAN relaxation of the glass in our DFT code, 6 runs (114 atoms): 145 to 784 s each on 16 vCPUs (AMD EPYC, Intel Xeon).", "levels of the glass in our DFT code, once with HSE06 and twice with dielectric-dependent PBE0, 6 runs (114 atoms): 273 to 791 s each on 16 vCPUs (AMD EPYC, Intel Xeon).", "melt and quench of the insulator on the channel with PET-MAD, 10 runs (238 atoms): 671 to 2,438 s each on 16 vCPUs (AMD EPYC, Intel Xeon).", "r²SCAN relaxation of the stack in our DFT code, 10 runs (238 atoms): 186 to 750 s each on 16 vCPUs (AMD EPYC, Intel Xeon)."]}